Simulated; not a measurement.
{"film": "amorphous InGaZnO₄ of low density (5.53 g/cm³)", "defect": "an oxygen vacancy", "method": "Plane-wave PAW DFT in VASP 6.6.1, with the potentials In_d, Ga_d_GW, Zn, O and H, at 450 eV, in a periodic amorphous cell of about 72 metal atoms, made self-consistent at the one k-point (¼, ¼, ¼). Each run begins with a rough one in PBEsol, which in a charged cell gives a BRMIX warning, as it starts from neutral atoms. Every run is a single point at a structure that r²SCAN relaxed in our DFT code, in a cell that a learned potential had quenched. A defect's structure is a minimum from a search about one site. It needn't be the lowest there, nor its charge the stable one. The cell has one defect for about 100 O, and a uniform background cancels any charge. Its O are matched to the perfect film's by the least movement, which also names any vacant site, and a distance from the defect is from the nearest of that site and its H. r²SCAN and LAK are meta-GGAs, and HSE06 is a screened hybrid. A quadrupole coupling, as NMR sees it, is C_Q = eQV_zz/h, where V_zz is the largest principal value in size of the electric field gradient at the nucleus, with the atoms at rest and no spin. η is that tensor's asymmetry, from 0 to 1, and near 1 the sign of C_Q means little. Q is 2.85783 for ²H, −25.58 for ¹⁷O, 772 for ¹¹⁵In, 107 for ⁷¹Ga and 122 for ⁶⁷Zn, in mb (Pyykkö, Mol. Phys. 116, 1328, 2018), the last good to 8%. The cores are frozen, so their polarisation is left out. The atoms described are any H, any hydroxyl's O, the nearest metal to any H on metal and, where electrons are trapped, the nearby metal or pair of metals whose spheres gain most s electrons in r²SCAN. Beside an H, those must also match the metals that hold the electrons in our DFT code. If that leaves no O or no metal, the most changed one is added, which is that within 4 Å whose 1s level the defect moves most, up or down. In, Ga and Zn count as bonded to O within 2.65, 2.35 and 2.5 Å, and to H within 2.45, 2.2 and 2.25, and H to O within 1.3.", "film's_making": "The film is modelled by 8 cubic, periodic and stoichiometric cells of 168 atoms, with no surface and no hydrogen of their own. A learned potential cooled each from a melt, at 10 K/ps from 1,900 to 700 K, in a swollen box that it then released, which left it less dense, with wider voids. r²SCAN relaxed the cells to zero pressure, though a cube keeps a shear stress of about 1 GPa, and aged them: it put a vacancy (neutral, and +2) or a proton at each O, or a hydride beside each metal atom, relaxed, undid that and relaxed again, and kept any form that was over 0.04 eV lower with no O–O or metal–metal bond. A wider search can still find lower ones. A sputtered or ALD film isn't made so, and its structure may differ.", "known_errors": "Against PySCF's r²SCAN with all electrons in 11 small molecules, the gradients at In, Ga and Zn were on average 10 to 12% too small with the usual potentials, and 2 to 4% with semicore ones, which free the next s and p shells. With either they were about 4% too small at O, and 3% too large at H. In four cells of amorphous InGaZnO₄, semicore potentials raised In's by 10%, Ga's by 9% and Zn's by 4%. No value here is corrected for that. In five defects' cells with the usual potentials, a cutoff of 600 eV or four k-points moved an element's in r²SCAN by under 1% on average. No larger cell was tried, and no second code has repeated a film.", "lab_check": "Against seven measured couplings of Zn, Ga and O in crystalline oxides and hydroxides, r²SCAN's median miss was 20%, which misses our bar of 15%, LAK's 20% and HSE06's 18%. r²SCAN's were 20 to 26% too small at three Ga, 43% at the one Zn, and up to 17% too large at three O. With semicore potentials, which we tried afterwards, its median miss was 18%. We found none at In or H, or in a film.", "series": "Quadrupole couplings: oxygen vacancies in amorphous InGaZnO₄ of low density (5.53 g/cm³)", "cell": {"name": "cell 4, site 130", "atoms_with_no_defect": "In24 Ga24 Zn24 O96", "side_Å": 13.16, "film's_density_g/cm³": 5.53}, "charge": "0", "metals_about_the_vacant_site_in_the_perfect_film": "In2GaZn", "atoms_within_4_Å_of_the_defect_or_described_below,_by_their_numbers_in_this_cell,_xyz_in_Å": "the vacant site: 0.00 0.00 0.00; Ga 30: -0.61 1.08 -0.63; Zn 70: 0.36 -1.24 -1.02; O 142: -1.13 1.91 1.00; In 19: 2.19 1.14 -0.36; O 73: -0.59 -1.57 2.19; O 122: 0.72 2.35 -1.26; O 117: 2.24 -0.62 -1.58; In 4: -1.86 0.27 2.19; O 152: 1.84 1.57 1.71; O 150: -1.96 1.18 -1.95; O 136: 1.39 -2.67 0.18; Ga 39: 1.09 -2.17 2.00; O 79: -3.32 0.09 0.62; O 133: -0.47 -2.42 -2.34; Zn 55: 0.29 2.40 2.46; O 106: -0.49 0.95 3.63; O 82: 3.78 0.05 0.77", "nuclei": [{"nucleus": "¹⁷O of atom 150", "is": "the most changed O within 4 Å", "neighbours_(and_how_many_O_each_metal_has)": "Ga at 1.82 Å (4 O), Ga at 1.89 Å (3 O), In at 2.06 Å (5 O)", "from_the_defect_Å": 3.01, "in_the_perfect_film": "Ga at 1.83 Å (4 O), Ga at 1.83 Å (4 O), In at 2.08 Å (5 O)", "moved_from_there_Å": 0.06, "in_the_perfect_film_in_r²SCAN": {"C_Q_MHz": 5.62, "η": 0.6}, "C_Q_MHz": {"r²SCAN": 5.21, "LAK": 4.77, "HSE06": 5.51}, "η": {"r²SCAN": 0.38, "LAK": 0.42, "HSE06": 0.34}}, {"nucleus": "⁷¹Ga of atom 30", "is": "a metal with a share of the trapped electrons", "neighbours": "O at 1.89, 1.91 and 1.94 Å; nearest metal Zn at 2.55 Å", "from_the_defect_Å": 1.39, "in_the_perfect_film": "O at 1.83, 1.84, 1.85 and 1.86 Å; nearest metal In at 2.90 Å", "moved_from_there_Å": 0.54, "s_electrons_gained_in_r²SCAN": 0.1, "in_the_perfect_film_in_r²SCAN": {"C_Q_MHz": -12.1, "η": 0.54}, "C_Q_MHz": {"r²SCAN": 15.7, "LAK": 16.5, "HSE06": 16.4}, "η": {"r²SCAN": 0.84, "LAK": 0.92, "HSE06": 0.9}}, {"nucleus": "⁶⁷Zn of atom 70", "is": "a metal with a share of the trapped electrons", "neighbours": "O at 1.96, 2.06 and 2.12 Å; nearest metal Ga at 2.55 Å", "from_the_defect_Å": 1.65, "in_the_perfect_film": "O at 1.89, 1.94, 2.02 and 2.06 Å; nearest metal In at 3.06 Å", "moved_from_there_Å": 0.31, "s_electrons_gained_in_r²SCAN": 0.05, "in_the_perfect_film_in_r²SCAN": {"C_Q_MHz": -21.3, "η": 0.81}, "C_Q_MHz": {"r²SCAN": 18.3, "LAK": 18.9, "HSE06": 19.2}, "η": {"r²SCAN": 0.7, "LAK": 0.73, "HSE06": 0.74}}], "other_atoms_within_4_Å": {"columns": "the atom (and its neighbours), its distance from the defect in Å, C_Q in MHz in the perfect film in r²SCAN, the same here in r²SCAN, LAK and HSE06, and η here in r²SCAN", "rows": ["O 142 (InGaZn2) 2.44 -3.13 2.61 2.53 2.67 0.96", "In 19 (5 O, was 6 O) 2.50 120 155 151 163 0.39", "O 73 (InGaZn) 2.76 5.35 5.61 5.27 5.79 0.83", "O 122 (InGa2) 2.76 5.25 5.62 5.22 5.82 0.68", "O 117 (In2Zn2) 2.81 -1.84 -2.27 -2.09 -2.34 0.38", "In 4 (6 O) 2.89 219 240 237 252 0.56", "O 152 (InGaZn) 2.96 5.86 5.59 5.20 5.83 0.36", "O 136 (InGaZn2) 3.01 1.77 -1.99 -1.99 -1.97 0.84", "Ga 39 (4 O) 3.15 -26.6 -25.5 -25.5 -26.6 0.92", "O 79 (In4) 3.38 3.45 2.64 2.47 2.78 0.59", "O 133 (InGaZn) 3.40 5.74 5.72 5.19 6.01 0.22", "Zn 55 (4 O) 3.45 21.6 20.2 20.4 20.6 0.91", "O 106 (InGaZn) 3.79 5.36 5.89 5.55 6.08 0.54", "O 82 (In2Ga2) 3.86 -2.38 -2.63 -2.50 -2.73 0.70"]}, "run_times": ["r²SCAN ground state, with core levels and field gradients, in VASP, 2 runs (167 to 168 atoms): 605 to 620 s each on 16 vCPUs (AMD EPYC).", "LAK ground state, with core levels and field gradients, in VASP (167 atoms): 907 s on 16 vCPUs (Intel Xeon).", "HSE06 ground state, with core levels and field gradients, in VASP (167 atoms): 3,454 s on 16 vCPUs (Intel Xeon)."]}